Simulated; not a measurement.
{"formula": "CrMnP2", "space_group": "Pmc2_1", "property": "a calculation that gave no result", "of": {"calculation": "magnetocrystalline anisotropy", "settings": {"functional": "r2SCAN", "self-consistent": false}}, "method": {"name": "magnetocrystalline anisotropy, for the crystal as relaxed in r²SCAN", "program": "dft"}, "notes": ["The remaining notes are on the crystal's structure and ground state.", "r²SCAN puts the magnetic metals Cr, Fe and Co too low in energy beside many of their compounds, so one that has been made can seem unstable, most of all where that element is among its competing phases.", "r²SCAN can give a metal moments that are too large, or that the real one lacks, and can choose the wrong order."], "structure": {"cell": {"a": 3.448, "b": 5.999, "c": 5.415}, "sites": [["Cr", "2a", 0, 0.037, 0], ["Mn", "2b", 0.5, 0.4525, 0.0216], ["P", "2a", 0, 0.3277, 0.3032], ["P", "2b", 0.5, 0.1755, 0.7117]], "relaxed_in": "r²SCAN", "starting_structure": "a calculated one from the Materials Project"}, "ground_state": {"method": "r²SCAN", "program": "dft", "energy_above_hull_meV_per_atom": 23, "magnetic_order": "antiferromagnetic"}, "notes_on_the_results": {"notes": ["The anisotropy is not settled, since the spins' response to spin–orbit coupling comes out unstable. An unstable response may be the method's fault, or the calculated collinear order may be no minimum.", "The remaining notes are on the crystal's structure and ground state.", "Another structure of this formula, one from the Materials Project in space group Pmc2_1 too, with much the same sites, lies 17 meV per atom below the crystal."]}, "run_times": {"this_calculation": ["r²SCAN single point with force-theorem magnetic anisotropy, stopped by an error, 3 runs (8 atoms, 432 k-points, spin-polarised): 97 s to 2.0 min each on 16 vCPUs (Intel Xeon), summing to 5.6 min."]}}